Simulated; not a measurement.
{"formula": "BaFe2S3", "space_group": "Pm", "property": "core-level binding energy in X-ray photoemission", "of": {"line": "Ba 3d5/2"}, "method": {"name": "HSE06 without the valence electrons' spin–orbit coupling, with a core electron taken out of one atom in a supercell of 48 atoms, and the valence electrons relaxed (ΔSCF)", "program": "dft", "known_error": "In our tests without moments, this calculation in HSE06 put 15 measured lines of elements past Ti too low by 0.4 to 2.8 eV, and in our runs it put the 3d lines of Ba and Cs about 5 eV below estimates that add r²SCAN's shift to the metal's measured line, so only differences between one element's crystals should be set against measurements."}, "notes": ["The spins were started in the crystal's antiferromagnetic order.", "Counted from the valence band's top, an energy tells as much of that top as of the atom's charge, and a spectrum that is counted from the Fermi level would lie higher.", "The sites of Ba are numbered as the structure lists them, and a value without a site is the mean over its atoms.", "The energies are the calculation's own, with no measured line to set their scale. In the supercell, the DFT code's search for a lower state of the electrons was off. Satellites, vibrations and surfaces are left out.", "The remaining notes are on the crystal's structure and ground state.", "The crystal's structure is within 0.1 Å of space group Amm2.", "r²SCAN can choose the wrong magnetic order, or give one to a crystal that really has none."], "caution": "The crystal's structure or ground state is in some doubt; see the notes after the results.", "structure": {"cell": {"a": 7.314, "b": 5.238, "c": 7.32, "beta": 106}, "sites": [["Ba", "1a", 0, 0, 0], ["Ba", "1b", 0.3894, 0.5, 0.6129], ["Fe", "2c", 0.5454, 0.2394, 0.1621], ["Fe", "2c", 0.8427, 0.2397, 0.4551], ["S", "1a", 0.105, 0, 0.4717], ["S", "1a", 0.5231, 0, 0.8986], ["S", "1a", 0.5645, 0, 0.4422], ["S", "1b", 0.2905, 0.5, 0.1378], ["S", "1b", 0.8065, 0.5, 0.1934], ["S", "1b", 0.871, 0.5, 0.711]], "relaxed_in": "r²SCAN", "starting_structure": "a measured one from the Crystallography Open Database"}, "values": {"binding_energy_from_the_valence_band_top_eV": 776.03, "binding_energy_from_the_valence_band_top_by_site_eV": {"Ba1": 776.19, "Ba2": 775.88}, "counted_from": "the valence band's top"}, "ground_state": {"method": "r²SCAN", "program": "dft", "energy_above_hull_meV_per_atom": 0, "magnetic_order": "antiferromagnetic"}, "notes_on_the_results": {"notes": ["The same calculation in plain r²SCAN gives a mean of 779.05 eV. Part of that difference is the core's own, and alike in all of the element's crystals.", "The hole leaves the supercell charged. The DFT code adds 0.19 eV for its periodic images, with the electrons' permittivity of 6.2 to 15.2 that it gives in PBEsol+U.", "The remaining notes are on the crystal's structure and ground state.", "The crystal's relaxation began in space group Cmcm with 12 atoms in the primitive cell, and didn't keep that symmetry.", "Without a U, the gap in r²SCAN of a compound with moments on an open d shell can be several times too narrow."]}, "run_times": {"this_property": ["HSE06 single point (24 atoms, 16 k-points, spin-polarised): 2.0 min on 16 vCPUs (AMD EPYC).", "PBEsol+U DFPT permittivity and Born charges with their ground state (24 atoms, 60 k-points, 144-point k-mesh for the field's response in a reduced basis, spin-polarised): 16 min on 32 vCPUs (AMD EPYC).", "pydefect, image-charge correction: 2 s on 4 vCPUs (Intel Xeon).", "HSE06 ΔSCF core-level binding energy from a ground state and a core-hole run, 2 runs (48 atoms, 8 k-points, spin-polarised): 88 min to 3.1 h each on 32 vCPUs.", "r²SCAN single point (24 atoms, 16 k-points, spin-polarised): 39 s on 4 vCPUs (AMD EPYC).", "r²SCAN ΔSCF core-level binding energy from a ground state and a core-hole run, 2 runs (48 atoms, 8 k-points, spin-polarised): 2.7 to 3.3 min each on 16 vCPUs (AMD EPYC).", "Together these used 156 vCPU-hours."]}}